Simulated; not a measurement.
{"formula": "EuCo2Al9", "space_group": "P6/mmm", "property": "electric field gradients and quadrupole couplings", "method": {"name": "r²SCAN", "program": "dft", "known_error": "In our tests on 74 crystals, none a known magnet or with a U, 83 quadrupole couplings lay typically 10% from the measured ones, but small ones can be far off, and in four salts with nearly degenerate d orbitals Fe's Mössbauer splittings were mostly 1.6 to 3 times too large."}, "notes": ["The gradients are for atoms at rest. Vzz is the tensor's principal value of largest size. A coupling is the size of eQVzz/h, for the isotope's tabulated quadrupole moment Q (Stone, IAEA, INDC(NDS)-0833, 2021). A site's number counts its element's sites in the structure's order.", "Spin–orbit coupling is left out, which can move the gradients at and beside Eu. In our tests it moved some heavy elements' by next to nothing, and Bi's in Bi₂Se₃ by over half.", "We haven't compared a gradient at Eu with measurement, so the known error doesn't cover it.", "The gradients are those of the magnetic state, whose order, uneven filling of the orbitals or slight distortion can give a site a gradient or an asymmetry that the structure's symmetry forbids. Where it makes a site's atoms differ, the largest is given. An NQR line leaves out the hyperfine field of that order, which would split it.", "The remaining notes are on the crystal's structure and ground state.", "r²SCAN puts Eu's filled 4f levels too high, which narrows the gap of a compound of divalent Eu or closes it, and its volume can be 5% too small.", "r²SCAN can choose the wrong magnetic order in a metal."], "caution": "Some of these results are doubtful; see the notes after them.", "values": {"sites": {"Eu": {"Vzz_1e21_V_per_m2": -4.68, "asymmetry": 0.0, "isotope": "151Eu", "quadrupole_coupling_size_MHz": 102, "highest_NQR_line_MHz": 30.7}, "Co": {"Vzz_1e21_V_per_m2": -2.69, "asymmetry": 0.0, "isotope": "59Co", "quadrupole_coupling_size_MHz": 27.4, "highest_NQR_line_MHz": 5.86}, "Al1": {"Vzz_1e21_V_per_m2": -5.88, "asymmetry": 0.38, "Vzz_axis": "at right angles to c (towards a neighbouring Co)", "isotope": "27Al", "quadrupole_coupling_size_MHz": 20.8, "highest_NQR_line_MHz": 6.09}, "Al2": {"Vzz_1e21_V_per_m2": 0.89, "asymmetry": 0.87, "Vzz_axis": "at right angles to c", "isotope": "27Al", "quadrupole_coupling_size_MHz": 3.14, "highest_NQR_line_MHz": 0.848}}}, "structure": {"cell": {"a": 7.818, "c": 3.882}, "sites": [["Eu", "1a", 0, 0, 0], ["Co", "2c", "1/3", "2/3", 0], ["Al", "3f", 0.5, 0, 0], ["Al", "6m", 0.2141, 0.4282, 0.5]], "relaxed_in": "r²SCAN", "starting_structure": "a measured one from the Crystallography Open Database"}, "ground_state": {"method": "r²SCAN", "program": "dft", "energy_above_hull_meV_per_atom": 0, "magnetic_order": "ferromagnetic", "kind_of_order_is_decided_in_this_method": false}, "notes_on_the_results": {"notes": ["By Löwdin's projections, Al1's p orbital along the axis of Vzz holds 0.87 electrons, and the two across it 0.64 each on average; Al2's p orbital along the axis of Vzz holds 0.71 electrons, and the two across it 0.76 each on average. These counts move charge from anions to cations, so they compare only between sites with like neighbours, and to about 0.03 electron. In our tests such counts followed large changes of a gradient, but not always those of about 10%.", "At Eu and Co, a coarser mesh of k-points may change the gradient by up to a quarter, or by 0.04 × 10²¹ V/m² where it is small.", "Where the asymmetry is near 1, Vzz's sign and axis say little.", "The remaining notes are on the crystal's structure and ground state.", "The magnetic order is undecided, since the lowest states are too close to rank with confidence."]}, "run_times": {"this_property": ["r²SCAN single point with electric field gradients, 2 runs (12 atoms, spin-polarised): 18 s (637 k-points) and 30 s (1,024 k-points) on 16 vCPUs (AMD EPYC).", "r²SCAN single point (12 atoms, 624 k-points, spin-polarised): 19 s on 16 vCPUs (AMD EPYC).", "Together these used 18 vCPU-minutes."]}}